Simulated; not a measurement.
{"formula": "MnTe2S6", "space_group": "C2/m", "property": "relaxed structure and formation energy", "method": {"name": "r²SCAN+rVV10", "program": "dft", "known_error": "On crystals of molecules or chains in our tests, it missed measured formation enthalpies by 0.07 eV per atom and volumes by 3% on average. Its competing phases and elements may have used any of our builds. Put on one zero, their energies agreed within 0.13 meV per atom in nine of ten, but about one magnetic run in fifty ended in another state."}, "notes": ["The values with spin–orbit coupling rest on a further run, with no atom moved and the spins started along c. All the others leave it out.", "The hull is built from a list of measured and predicted phases of these elements, in the same method. Most of those were relaxed by a learned potential and then loosely by DFT, which in a few left the potential's cell as it was.", "In our tests the cohesive energies of 22 transition metals missed by 0.4 eV per atom on average, and a compound carries its elements' errors in proportion.", "A label such as S1 counts that element's sites, in the structure's order.", "Our list of phases has no other structure of this formula, so none was compared.", "Its gap is called direct or indirect in the zone of the magnetic cell, which is twice as large as the crystal's primitive cell and folds its bands.", "r²SCAN+rVV10 can choose the wrong magnetic order, or give one to a crystal that really has none."], "caution": "Some of these results are doubtful; see the notes after them.", "values": {"formation_energy_eV_per_atom": -0.186, "energy_above_hull_meV_per_atom": 81, "cohesive_energy_eV_per_atom": 3.18, "band_gap_eV": 0.14, "gap_is_direct": false, "least_direct_gap_eV": 0.39, "density_g_per_cm3": 4.04, "volume_Å3_per_atom": 22.94, "magnetic_order": "antiferromagnetic", "kind_of_order_is_decided_in_this_method": true, "net_moment_μB_per_formula_unit": 0.0, "formation_energy_with_spin_orbit_eV_per_atom": -0.177, "band_gap_with_spin_orbit_eV": 0.13, "dimensions_of_bonding": 1, "is_polar": false, "nearest_neighbours_Å": {"Mn–S": 2.3, "Te–S": 2.51}, "neighbours": {"Mn": "6 S (2 at 2.30 and 4 at 2.41 Å) [MnS₆ octahedron, angles 83 to 97°]", "Te": "6 S (5 at 2.51 to 2.68 and 1 at 3.02 Å)", "S1": "1 Mn at 2.30 Å and 2 Te at 2.68 Å", "S2": "3 Te (2 at 2.58 and 1 at 3.02 Å, the nearest two 89° apart)", "S3": "2 Mn at 2.41 Å and 1 Te at 2.51 Å"}, "shortest_distances_of_other_pairs_Å": {"Mn–Mn": 3.62}, "lowest_mixture_of_other_formulas": [{"formula": "S", "share_of_atoms": 0.444}, {"formula": "MnS2", "space_group": "P-3m1", "share_of_atoms": 0.333, "formation_energy_eV_per_atom": -0.8, "structure_is_by_analogy": true}, {"formula": "Te", "share_of_atoms": 0.222}], "energy_above_that_mixture_meV_per_atom": 81}, "structure": {"cell": {"a": 11.765, "b": 3.617, "c": 10.646, "beta": 114.26}, "sites": [["Mn", "2a", 0, 0, 0], ["Te", "4i", 0.3439, 0, 0.6807], ["S", "4i", 0.0247, 0, 0.7966], ["S", "4i", 0.3275, 0, 0.3898], ["S", "4i", 0.3525, 0, 0.9205]], "relaxed_in": "r²SCAN+rVV10", "before_relaxation": {"source": "a calculated one from the Alexandria database", "space_group": "C2/m", "cell": {"a": 13.308, "b": 3.646, "c": 11.345, "beta": 120.34}, "sites": [["Mn", "2a", 0, 0, 0], ["Te", "4i", 0.3445, 0, 0.6804], ["S", "4i", 0.015, 0, 0.806], ["S", "4i", 0.3165, 0, 0.4015], ["S", "4i", 0.3626, 0, 0.9131]]}}, "notes_on_the_results": {"notes": ["DFT reaches this structure both by itself and after a learned potential has taken the relaxation's first steps. No distortion of lower symmetry was looked for, except any that an order of spins or orbitals brings, so the crystal may be unstable against one.", "Through its 6 S, Mn shares edges with 2 Mn and 4 Te. Through its 6 S, Te shares edges with 2 Mn and 4 Te.", "The strongest bonds, judged by their lengths, form chains, and the shortest contact between those is Te–S at 3.02 Å.", "The formation energy is relative to antiferromagnetic δ-Mn (lower in r²SCAN+rVV10 than its usual form), trigonal Te and orthorhombic S₈.", "Spin–orbit coupling changes the gap by at most a third, and on average narrows the direct gaps by under a third of the least one, so the bands are taken not to be inverted by it.", "Calculated moments can open a gap as narrow as this crystal's in one that is really a metal, as r²SCAN's do in TaSe₂, though a real gap may also be wider."]}, "run_times": {"relaxation_and_ground_state": ["The learned potential PET-OMat, first guess at the structure, which DFT may not use (9 atoms): 8 s on 4 vCPUs (AMD EPYC).", "r²SCAN+rVV10 single point, 3 runs (9 atoms): from 7 s (40 k-points, spin-polarised) to 10 s (180 k-points, light settings) on 4 vCPUs (AMD EPYC), summing to 24 s.", "r²SCAN+rVV10 single point, 18 runs (spin-polarised): from 5 s (9 atoms, 180 k-points, light settings) to 55 s (36 atoms, 72 k-points, light settings) on 16 vCPUs, summing to 4.0 min.", "r²SCAN+rVV10 relaxation, 8 runs (spin-polarised): from 8 s (9 atoms, 54 k-points, 2 steps) to 42 s (18 atoms, 294 k-points, 6 steps) on 16 vCPUs (AMD EPYC), summing to 2.4 min.", "r²SCAN+rVV10 single point with band energies, 4 runs (18 atoms, spin-polarised): from 9 s (40 k-points, bands at 13 k-points) to 49 s (294 k-points, bands at 106 k-points) on 16 vCPUs, summing to 2.0 min.", "r²SCAN+rVV10+SOC single point with band energies, 2 runs (18 atoms, 40 k-points): 31 s (bands at 13 k-points) and 37 s (with a search for the band edges over many further k-points) on 16 vCPUs (AMD EPYC).", "Together these used 2.6 vCPU-hours."]}}